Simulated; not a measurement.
{"formula": "TiNi6Al5", "space_group": "Immm", "property": "plasma frequency and Fermi velocity", "method": {"name": "r²SCAN", "program": "The DFT code and BoltzTraP2 26.3.1", "known_error": "In our tests on 28 metals, its plasma frequencies missed the measured ones by 13% in the median and were mostly too high, most of all in the magnets Fe and FeSn, at 1.7 and 2.6 times the measured."}, "notes": ["BoltzTraP2 interpolated the bands from 1734 irreducible k-points. The sums over the Fermi surface are at 300 K, without spin–orbit coupling. The plasma frequency is Drude's, unscreened. All electrons are taken to have one mean free path λ, which isn't calculated. Correlations that make electrons heavier are left out."], "structure": {"cell": {"a": 4.073, "b": 5.791, "c": 12.236}, "sites": [["Ti", "2a", 0, 0, 0], ["Ni", "4h", 0, 0.2517, 0.5], ["Ni", "8l", 0, 0.2504, 0.1659], ["Al", "2d", 0.5, 0, 0.5], ["Al", "4i", 0, 0, 0.3331], ["Al", "4j", 0.5, 0, 0.1675]], "relaxed_in": "r²SCAN", "starting_structure": "a calculated one from the Alexandria database"}, "values": {"plasma_frequency_eV": 4.22, "rms_fermi_velocity_1e5_m_per_s": 4.12, "resistivity_times_mean_free_path_1e-16_ohm_m2": 11.9, "lowest_plasma_frequency_eV": 3.43, "highest_plasma_frequency_eV": 4.82, "resistivity_times_mean_free_path_along_best_axis_1e-16_ohm_m2": 9.31, "resistivity_times_mean_free_path_along_worst_axis_1e-16_ohm_m2": 17.0}, "ground_state": {"method": "r²SCAN", "program": "dft", "energy_above_hull_meV_per_atom": 24, "magnetic_order": "none"}, "notes_on_the_results": {"notes": ["The plasma frequency is 4.82 eV along b, 4.28 along a and 3.43 along c, with a root mean square of 4.22. On their own k-mesh, these sums have 0.48 states per eV and atom at the Fermi level.", "The resistivity times λ is 9.31 × 10⁻¹⁶ Ω m² along b, 11.7 along a and 17.0 along c, with a harmonic mean of 11.9."]}, "run_times": {"this_property": ["r²SCAN single point with band energies, 8 runs (12 atoms, 320 k-points): from 7 s (bands at 93 k-points) to 22 s (bands at 867 k-points) on 16 vCPUs (AMD EPYC), summing to 2.1 min.", "BoltzTraP2, band interpolation and Boltzmann transport, 4 runs (12 atoms): from 4 s (7 bands, 93 irreducible k-points) to 24 s (8 bands, 1,734 irreducible k-points) on 4 vCPUs (Intel Xeon), summing to 38 s.", "Together these used 36 vCPU-minutes."]}}